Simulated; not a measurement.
{"series": "XPS shifts: perfect cells of amorphous InGaZnO₄", "what_changes": "the cell, or the atom", "about": "These values are gathered from the members' own records, and the series may have further members that aren't given here. A pair of members is compared in the methods that have both. The methods disagree on it if two put it in opposite orders, each by more than any stated margin, and it's otherwise too close to tell if one is within that margin. Signs are counted likewise. A percentage is null where the mean size is within the margin. Agreement between methods doesn't show that they're right.", "quantities": [{"quantity": "the binding energy of O 1s less In 3d's, less the same in crystalline In₂O₃, in eV", "methods_and_checks": ["Plane-wave PAW DFT in VASP 6.6.1, with the potentials In_d, Ga_d_GW, Zn, O and H, at 450 eV, in a periodic amorphous cell of about 72 metal atoms, made self-consistent at the one k-point (¼, ¼, ¼). Each run begins with a rough one in PBEsol, which in a charged cell gives a BRMIX warning, as it starts from neutral atoms. Every run is a single point at a structure that r²SCAN relaxed in our DFT code, in a cell that a learned potential had quenched. r²SCAN and LAK are meta-GGAs, and HSE06 is a screened hybrid. A shift is a core electron's binding energy, as XPS sees it, less its element's mean in the perfect cell. An initial-state shift has no hole, and is that of the depth of r²SCAN's 1s level, for the metals too. A shift with the hole comes from the cost in total energy of taking an electron from one atom's O 1s, In 3d, Ga 2p or Zn 2p shell and out of the cell, while the valence electrons relax, without spin, and the atoms and the other core electrons are held. That cost less the 1s level's depth is set against its mean over eight O, or two atoms of that metal, drawn at random from the perfect cell, and the difference is added to the initial-state shift. So a cell's drawn atoms of one element have the same mean shift in every method, and the methods' agreement on the metals is partly by construction. The crystals were relaxed in r²SCAN in VASP, and then run likewise. In, Ga and Zn count as bonded to O within 2.65, 2.35 and 2.5 Å, and to H within 2.45, 2.2 and 2.25, and H to O within 1.3. An initial-state shift can have the wrong sign beside a defect: in our first 450 or so defects, r²SCAN's hole added 0.4 to 1.0 eV at a hydroxyl, and took 0.3 to 1.0 eV from a metal with trapped electrons, 0.2 ± 0.1 from a hydride's metal and 0.1 ± 0.2 from an O beside a vacancy. Beside a charged defect that was alone, with no free carriers, the shifts would be roughly 0.2 eV higher for each positive charge and lower for each negative one, which can be 100% of them, and that isn't added. The few drawn atoms leave the zero of the shifts with a hole unsure by about 0.04 eV, or 8% of a shift of 0.5 eV. In five defects' cells, a cutoff of 600 eV or four k-points moved r²SCAN's shifts by at most 0.01 eV, or 2% of their mean size. Between gases, such shifts were within about 5% of those of PySCF with all electrons, though each metal had only two or three gases. No larger cell was tried, and no second code has repeated a film. Against hydroxyls' measured O 1s shifts in eight crystalline hydroxides and oxyhydroxides, r²SCAN's were 14% (0.16 eV) off on average, mostly too small, which passes our bar of 25%. LAK's and HSE06's were 12% off. In amorphous InGaZnO₄, ZnGa₂O₄ and ZnAl₂O₄, seven separations of O 1s from a metal's line, less the same in that metal's own oxide, were 92% (0.23 eV) off in r²SCAN, which misses that bar, though the sources themselves scatter by 0.1 to 0.3 eV. The shifts of metal–metal bonds in GaSe and InSe had the right sign and were 33% too small, but are too few for a test. No shift at a vacancy or a hydride was checked."], "members": [{"member": "cell 1", "r²SCAN": 0.11, "LAK": 0.09, "HSE06": 0.05}, {"member": "cell 2", "r²SCAN": 0.0, "LAK": -0.01, "HSE06": -0.02}, {"member": "cell 3", "r²SCAN": 0.13, "LAK": 0.15, "HSE06": 0.11}, {"member": "cell 4", "r²SCAN": 0.22, "LAK": 0.26, "HSE06": 0.2}, {"member": "cell 5", "r²SCAN": 0.11, "LAK": 0.12, "HSE06": 0.07}, {"member": "cell 6", "r²SCAN": 0.17, "LAK": 0.16, "HSE06": 0.14}, {"member": "cell 7", "r²SCAN": 0.18, "LAK": 0.19, "HSE06": 0.11}, {"member": "cell 8", "r²SCAN": 0.19, "LAK": 0.16, "HSE06": 0.19}], "agreement": {"margin": 0.05, "all methods": {"on_each_member's_sign": {"agree": 6, "disagree": 0, "too_close_to_tell": 2}, "on_each_pair's_order": {"agree": 13, "disagree": 0, "too_close_to_tell": 15}}, "LAK against r²SCAN": {"on_each_member's_sign": {"agree": 7, "disagree": 0, "too_close_to_tell": 1}, "on_each_pair's_order": {"agree": 14, "disagree": 0, "too_close_to_tell": 14}, "mean_difference": 0.00125, "mean_absolute_difference_as_percent_of_the_mean_size": 13.5, "mean_absolute_difference_in_changes_between_members_as_percent_of_their_mean_size": 35.2}, "HSE06 against r²SCAN": {"on_each_member's_sign": {"agree": 6, "disagree": 0, "too_close_to_tell": 2}, "on_each_pair's_order": {"agree": 16, "disagree": 0, "too_close_to_tell": 12}, "mean_difference": -0.0325, "mean_absolute_difference_as_percent_of_the_mean_size": 23.4, "mean_absolute_difference_in_changes_between_members_as_percent_of_their_mean_size": 34.7}}}, {"quantity": "the binding energy of O 1s less Ga 2p's, less the same in crystalline β-Ga₂O₃, in eV", "methods_and_checks": ["Plane-wave PAW DFT in VASP 6.6.1, with the potentials In_d, Ga_d_GW, Zn, O and H, at 450 eV, in a periodic amorphous cell of about 72 metal atoms, made self-consistent at the one k-point (¼, ¼, ¼). Each run begins with a rough one in PBEsol, which in a charged cell gives a BRMIX warning, as it starts from neutral atoms. Every run is a single point at a structure that r²SCAN relaxed in our DFT code, in a cell that a learned potential had quenched. r²SCAN and LAK are meta-GGAs, and HSE06 is a screened hybrid. A shift is a core electron's binding energy, as XPS sees it, less its element's mean in the perfect cell. An initial-state shift has no hole, and is that of the depth of r²SCAN's 1s level, for the metals too. A shift with the hole comes from the cost in total energy of taking an electron from one atom's O 1s, In 3d, Ga 2p or Zn 2p shell and out of the cell, while the valence electrons relax, without spin, and the atoms and the other core electrons are held. That cost less the 1s level's depth is set against its mean over eight O, or two atoms of that metal, drawn at random from the perfect cell, and the difference is added to the initial-state shift. So a cell's drawn atoms of one element have the same mean shift in every method, and the methods' agreement on the metals is partly by construction. The crystals were relaxed in r²SCAN in VASP, and then run likewise. In, Ga and Zn count as bonded to O within 2.65, 2.35 and 2.5 Å, and to H within 2.45, 2.2 and 2.25, and H to O within 1.3. An initial-state shift can have the wrong sign beside a defect: in our first 450 or so defects, r²SCAN's hole added 0.4 to 1.0 eV at a hydroxyl, and took 0.3 to 1.0 eV from a metal with trapped electrons, 0.2 ± 0.1 from a hydride's metal and 0.1 ± 0.2 from an O beside a vacancy. Beside a charged defect that was alone, with no free carriers, the shifts would be roughly 0.2 eV higher for each positive charge and lower for each negative one, which can be 100% of them, and that isn't added. The few drawn atoms leave the zero of the shifts with a hole unsure by about 0.04 eV, or 8% of a shift of 0.5 eV. In five defects' cells, a cutoff of 600 eV or four k-points moved r²SCAN's shifts by at most 0.01 eV, or 2% of their mean size. Between gases, such shifts were within about 5% of those of PySCF with all electrons, though each metal had only two or three gases. No larger cell was tried, and no second code has repeated a film. Against hydroxyls' measured O 1s shifts in eight crystalline hydroxides and oxyhydroxides, r²SCAN's were 14% (0.16 eV) off on average, mostly too small, which passes our bar of 25%. LAK's and HSE06's were 12% off. In amorphous InGaZnO₄, ZnGa₂O₄ and ZnAl₂O₄, seven separations of O 1s from a metal's line, less the same in that metal's own oxide, were 92% (0.23 eV) off in r²SCAN, which misses that bar, though the sources themselves scatter by 0.1 to 0.3 eV. The shifts of metal–metal bonds in GaSe and InSe had the right sign and were 33% too small, but are too few for a test. No shift at a vacancy or a hydride was checked."], "members": [{"member": "cell 1", "r²SCAN": -0.29, "LAK": -0.28, "HSE06": -0.28}, {"member": "cell 2", "r²SCAN": -0.45, "LAK": -0.43, "HSE06": -0.46}, {"member": "cell 3", "r²SCAN": -0.26, "LAK": -0.24, "HSE06": -0.26}, {"member": "cell 4", "r²SCAN": -0.25, "LAK": -0.24, "HSE06": -0.23}, {"member": "cell 5", "r²SCAN": -0.18, "LAK": -0.18, "HSE06": -0.19}, {"member": "cell 6", "r²SCAN": -0.24, "LAK": -0.25, "HSE06": -0.24}, {"member": "cell 7", "r²SCAN": -0.17, "LAK": -0.14, "HSE06": -0.19}, {"member": "cell 8", "r²SCAN": -0.17, "LAK": -0.18, "HSE06": -0.16}], "agreement": {"margin": 0.05, "all methods": {"on_each_member's_sign": {"agree": 8, "disagree": 0}, "on_each_pair's_order": {"agree": 15, "disagree": 0, "too_close_to_tell": 13}}, "LAK against r²SCAN": {"on_each_member's_sign": {"agree": 8, "disagree": 0}, "on_each_pair's_order": {"agree": 19, "disagree": 0, "too_close_to_tell": 9}, "mean_difference": 0.00875, "mean_absolute_difference_as_percent_of_the_mean_size": 5.5, "mean_absolute_difference_in_changes_between_members_as_percent_of_their_mean_size": 17.4}, "HSE06 against r²SCAN": {"on_each_member's_sign": {"agree": 8, "disagree": 0}, "on_each_pair's_order": {"agree": 15, "disagree": 0, "too_close_to_tell": 13}, "mean_difference": 0.0, "mean_absolute_difference_as_percent_of_the_mean_size": 4.0, "mean_absolute_difference_in_changes_between_members_as_percent_of_their_mean_size": 15.7}}}, {"quantity": "the binding energy of O 1s less Zn 2p's, less the same in crystalline ZnO, in eV", "methods_and_checks": ["Plane-wave PAW DFT in VASP 6.6.1, with the potentials In_d, Ga_d_GW, Zn, O and H, at 450 eV, in a periodic amorphous cell of about 72 metal atoms, made self-consistent at the one k-point (¼, ¼, ¼). Each run begins with a rough one in PBEsol, which in a charged cell gives a BRMIX warning, as it starts from neutral atoms. Every run is a single point at a structure that r²SCAN relaxed in our DFT code, in a cell that a learned potential had quenched. r²SCAN and LAK are meta-GGAs, and HSE06 is a screened hybrid. A shift is a core electron's binding energy, as XPS sees it, less its element's mean in the perfect cell. An initial-state shift has no hole, and is that of the depth of r²SCAN's 1s level, for the metals too. A shift with the hole comes from the cost in total energy of taking an electron from one atom's O 1s, In 3d, Ga 2p or Zn 2p shell and out of the cell, while the valence electrons relax, without spin, and the atoms and the other core electrons are held. That cost less the 1s level's depth is set against its mean over eight O, or two atoms of that metal, drawn at random from the perfect cell, and the difference is added to the initial-state shift. So a cell's drawn atoms of one element have the same mean shift in every method, and the methods' agreement on the metals is partly by construction. The crystals were relaxed in r²SCAN in VASP, and then run likewise. In, Ga and Zn count as bonded to O within 2.65, 2.35 and 2.5 Å, and to H within 2.45, 2.2 and 2.25, and H to O within 1.3. An initial-state shift can have the wrong sign beside a defect: in our first 450 or so defects, r²SCAN's hole added 0.4 to 1.0 eV at a hydroxyl, and took 0.3 to 1.0 eV from a metal with trapped electrons, 0.2 ± 0.1 from a hydride's metal and 0.1 ± 0.2 from an O beside a vacancy. Beside a charged defect that was alone, with no free carriers, the shifts would be roughly 0.2 eV higher for each positive charge and lower for each negative one, which can be 100% of them, and that isn't added. The few drawn atoms leave the zero of the shifts with a hole unsure by about 0.04 eV, or 8% of a shift of 0.5 eV. In five defects' cells, a cutoff of 600 eV or four k-points moved r²SCAN's shifts by at most 0.01 eV, or 2% of their mean size. Between gases, such shifts were within about 5% of those of PySCF with all electrons, though each metal had only two or three gases. No larger cell was tried, and no second code has repeated a film. Against hydroxyls' measured O 1s shifts in eight crystalline hydroxides and oxyhydroxides, r²SCAN's were 14% (0.16 eV) off on average, mostly too small, which passes our bar of 25%. LAK's and HSE06's were 12% off. In amorphous InGaZnO₄, ZnGa₂O₄ and ZnAl₂O₄, seven separations of O 1s from a metal's line, less the same in that metal's own oxide, were 92% (0.23 eV) off in r²SCAN, which misses that bar, though the sources themselves scatter by 0.1 to 0.3 eV. The shifts of metal–metal bonds in GaSe and InSe had the right sign and were 33% too small, but are too few for a test. No shift at a vacancy or a hydride was checked."], "members": [{"member": "cell 1", "r²SCAN": -0.28, "LAK": -0.28, "HSE06": -0.28}, {"member": "cell 2", "r²SCAN": -0.53, "LAK": -0.51, "HSE06": -0.49}, {"member": "cell 3", "r²SCAN": -0.33, "LAK": -0.27, "HSE06": -0.29}, {"member": "cell 4", "r²SCAN": -0.45, "LAK": -0.44, "HSE06": -0.41}, {"member": "cell 5", "r²SCAN": -0.32, "LAK": -0.31, "HSE06": -0.27}, {"member": "cell 6", "r²SCAN": -0.4, "LAK": -0.39, "HSE06": -0.34}, {"member": "cell 7", "r²SCAN": -0.26, "LAK": -0.25, "HSE06": -0.21}, {"member": "cell 8", "r²SCAN": -0.26, "LAK": -0.23, "HSE06": -0.19}], "agreement": {"margin": 0.05, "all methods": {"on_each_member's_sign": {"agree": 8, "disagree": 0}, "on_each_pair's_order": {"agree": 18, "disagree": 0, "too_close_to_tell": 10}}, "LAK against r²SCAN": {"on_each_member's_sign": {"agree": 8, "disagree": 0}, "on_each_pair's_order": {"agree": 19, "disagree": 0, "too_close_to_tell": 9}, "mean_difference": 0.0188, "mean_absolute_difference_as_percent_of_the_mean_size": 5.3, "mean_absolute_difference_in_changes_between_members_as_percent_of_their_mean_size": 17.1}, "HSE06 against r²SCAN": {"on_each_member's_sign": {"agree": 8, "disagree": 0}, "on_each_pair's_order": {"agree": 20, "disagree": 0, "too_close_to_tell": 8}, "mean_difference": 0.0438, "mean_absolute_difference_as_percent_of_the_mean_size": 12.4, "mean_absolute_difference_in_changes_between_members_as_percent_of_their_mean_size": 19.6}}}, {"quantity": "the Ga 2p shift of an atom drawn at random, with the hole, in eV", "methods_and_checks": ["Plane-wave PAW DFT in VASP 6.6.1, with the potentials In_d, Ga_d_GW, Zn, O and H, at 450 eV, in a periodic amorphous cell of about 72 metal atoms, made self-consistent at the one k-point (¼, ¼, ¼). Each run begins with a rough one in PBEsol, which in a charged cell gives a BRMIX warning, as it starts from neutral atoms. Every run is a single point at a structure that r²SCAN relaxed in our DFT code, in a cell that a learned potential had quenched. r²SCAN and LAK are meta-GGAs, and HSE06 is a screened hybrid. A shift is a core electron's binding energy, as XPS sees it, less its element's mean in the perfect cell. An initial-state shift has no hole, and is that of the depth of r²SCAN's 1s level, for the metals too. A shift with the hole comes from the cost in total energy of taking an electron from one atom's O 1s, In 3d, Ga 2p or Zn 2p shell and out of the cell, while the valence electrons relax, without spin, and the atoms and the other core electrons are held. That cost less the 1s level's depth is set against its mean over eight O, or two atoms of that metal, drawn at random from the perfect cell, and the difference is added to the initial-state shift. So a cell's drawn atoms of one element have the same mean shift in every method, and the methods' agreement on the metals is partly by construction. The crystals were relaxed in r²SCAN in VASP, and then run likewise. In, Ga and Zn count as bonded to O within 2.65, 2.35 and 2.5 Å, and to H within 2.45, 2.2 and 2.25, and H to O within 1.3. An initial-state shift can have the wrong sign beside a defect: in our first 450 or so defects, r²SCAN's hole added 0.4 to 1.0 eV at a hydroxyl, and took 0.3 to 1.0 eV from a metal with trapped electrons, 0.2 ± 0.1 from a hydride's metal and 0.1 ± 0.2 from an O beside a vacancy. Beside a charged defect that was alone, with no free carriers, the shifts would be roughly 0.2 eV higher for each positive charge and lower for each negative one, which can be 100% of them, and that isn't added. The few drawn atoms leave the zero of the shifts with a hole unsure by about 0.04 eV, or 8% of a shift of 0.5 eV. In five defects' cells, a cutoff of 600 eV or four k-points moved r²SCAN's shifts by at most 0.01 eV, or 2% of their mean size. Between gases, such shifts were within about 5% of those of PySCF with all electrons, though each metal had only two or three gases. No larger cell was tried, and no second code has repeated a film. Against hydroxyls' measured O 1s shifts in eight crystalline hydroxides and oxyhydroxides, r²SCAN's were 14% (0.16 eV) off on average, mostly too small, which passes our bar of 25%. LAK's and HSE06's were 12% off. In amorphous InGaZnO₄, ZnGa₂O₄ and ZnAl₂O₄, seven separations of O 1s from a metal's line, less the same in that metal's own oxide, were 92% (0.23 eV) off in r²SCAN, which misses that bar, though the sources themselves scatter by 0.1 to 0.3 eV. The shifts of metal–metal bonds in GaSe and InSe had the right sign and were 33% too small, but are too few for a test. No shift at a vacancy or a hydride was checked."], "members": [{"member": "cell 1, Ga 41 (4 O)", "r²SCAN": -0.04, "LAK": -0.05, "HSE06": -0.04}, {"member": "cell 1, Ga 42 (5 O)", "r²SCAN": -0.02, "LAK": -0.01, "HSE06": -0.02}, {"member": "cell 2, Ga 35 (5 O)", "r²SCAN": 0.09, "LAK": 0.11, "HSE06": 0.08}, {"member": "cell 2, Ga 40 (4 O)", "r²SCAN": -0.04, "LAK": -0.06, "HSE06": -0.03}, {"member": "cell 3, Ga 25 (4 O)", "r²SCAN": -0.27, "LAK": -0.28, "HSE06": -0.27}, {"member": "cell 3, Ga 43 (5 O)", "r²SCAN": -0.24, "LAK": -0.23, "HSE06": -0.24}, {"member": "cell 4, Ga 35 (4 O)", "r²SCAN": -0.08, "LAK": -0.09, "HSE06": -0.09}, {"member": "cell 4, Ga 41 (5 O)", "r²SCAN": -0.1, "LAK": -0.09, "HSE06": -0.09}, {"member": "cell 5, Ga 24 (5 O)", "r²SCAN": 0.39, "LAK": 0.43, "HSE06": 0.4}, {"member": "cell 5, Ga 29 (4 O)", "r²SCAN": -0.02, "LAK": -0.06, "HSE06": -0.03}, {"member": "cell 6, Ga 28 (6 O)", "r²SCAN": 0.11, "LAK": 0.15, "HSE06": 0.11}, {"member": "cell 6, Ga 30 (4 O)", "r²SCAN": 0.21, "LAK": 0.17, "HSE06": 0.21}, {"member": "cell 7, Ga 25 (5 O)", "r²SCAN": -0.26, "LAK": -0.26, "HSE06": -0.28}, {"member": "cell 7, Ga 38 (4 O)", "r²SCAN": 0.65, "LAK": 0.64, "HSE06": 0.67}, {"member": "cell 8, Ga 29 (4 O)", "r²SCAN": 0.27, "LAK": 0.24, "HSE06": 0.27}, {"member": "cell 8, Ga 31 (5 O)", "r²SCAN": 0.27, "LAK": 0.3, "HSE06": 0.26}], "agreement": {"margin": 0.05, "all methods": {"on_each_member's_sign": {"agree": 12, "disagree": 0, "too_close_to_tell": 4}, "on_each_pair's_order": {"agree": 100, "disagree": 0, "too_close_to_tell": 20}}, "LAK against r²SCAN": {"on_each_member's_sign": {"agree": 12, "disagree": 0, "too_close_to_tell": 4}, "on_each_pair's_order": {"agree": 101, "disagree": 0, "too_close_to_tell": 19}, "mean_difference": -0.000625, "mean_absolute_difference_as_percent_of_the_mean_size": 10.8, "mean_absolute_difference_in_changes_between_members_as_percent_of_their_mean_size": 10.4}, "HSE06 against r²SCAN": {"on_each_member's_sign": {"agree": 12, "disagree": 0, "too_close_to_tell": 4}, "on_each_pair's_order": {"agree": 104, "disagree": 0, "too_close_to_tell": 16}, "mean_difference": -0.000625, "mean_absolute_difference_as_percent_of_the_mean_size": 3.6, "mean_absolute_difference_in_changes_between_members_as_percent_of_their_mean_size": 3.9}}}, {"quantity": "the In 3d shift of an atom drawn at random, with the hole, in eV", "methods_and_checks": ["Plane-wave PAW DFT in VASP 6.6.1, with the potentials In_d, Ga_d_GW, Zn, O and H, at 450 eV, in a periodic amorphous cell of about 72 metal atoms, made self-consistent at the one k-point (¼, ¼, ¼). Each run begins with a rough one in PBEsol, which in a charged cell gives a BRMIX warning, as it starts from neutral atoms. Every run is a single point at a structure that r²SCAN relaxed in our DFT code, in a cell that a learned potential had quenched. r²SCAN and LAK are meta-GGAs, and HSE06 is a screened hybrid. A shift is a core electron's binding energy, as XPS sees it, less its element's mean in the perfect cell. An initial-state shift has no hole, and is that of the depth of r²SCAN's 1s level, for the metals too. A shift with the hole comes from the cost in total energy of taking an electron from one atom's O 1s, In 3d, Ga 2p or Zn 2p shell and out of the cell, while the valence electrons relax, without spin, and the atoms and the other core electrons are held. That cost less the 1s level's depth is set against its mean over eight O, or two atoms of that metal, drawn at random from the perfect cell, and the difference is added to the initial-state shift. So a cell's drawn atoms of one element have the same mean shift in every method, and the methods' agreement on the metals is partly by construction. The crystals were relaxed in r²SCAN in VASP, and then run likewise. In, Ga and Zn count as bonded to O within 2.65, 2.35 and 2.5 Å, and to H within 2.45, 2.2 and 2.25, and H to O within 1.3. An initial-state shift can have the wrong sign beside a defect: in our first 450 or so defects, r²SCAN's hole added 0.4 to 1.0 eV at a hydroxyl, and took 0.3 to 1.0 eV from a metal with trapped electrons, 0.2 ± 0.1 from a hydride's metal and 0.1 ± 0.2 from an O beside a vacancy. Beside a charged defect that was alone, with no free carriers, the shifts would be roughly 0.2 eV higher for each positive charge and lower for each negative one, which can be 100% of them, and that isn't added. The few drawn atoms leave the zero of the shifts with a hole unsure by about 0.04 eV, or 8% of a shift of 0.5 eV. In five defects' cells, a cutoff of 600 eV or four k-points moved r²SCAN's shifts by at most 0.01 eV, or 2% of their mean size. Between gases, such shifts were within about 5% of those of PySCF with all electrons, though each metal had only two or three gases. No larger cell was tried, and no second code has repeated a film. Against hydroxyls' measured O 1s shifts in eight crystalline hydroxides and oxyhydroxides, r²SCAN's were 14% (0.16 eV) off on average, mostly too small, which passes our bar of 25%. LAK's and HSE06's were 12% off. In amorphous InGaZnO₄, ZnGa₂O₄ and ZnAl₂O₄, seven separations of O 1s from a metal's line, less the same in that metal's own oxide, were 92% (0.23 eV) off in r²SCAN, which misses that bar, though the sources themselves scatter by 0.1 to 0.3 eV. The shifts of metal–metal bonds in GaSe and InSe had the right sign and were 33% too small, but are too few for a test. No shift at a vacancy or a hydride was checked."], "members": [{"member": "cell 1, In 22 (5 O)", "r²SCAN": 0.51, "LAK": 0.53, "HSE06": 0.53}, {"member": "cell 1, In 4 (5 O)", "r²SCAN": -0.22, "LAK": -0.24, "HSE06": -0.25}, {"member": "cell 2, In 19 (6 O)", "r²SCAN": -0.11, "LAK": -0.11, "HSE06": -0.1}, {"member": "cell 2, In 3 (6 O)", "r²SCAN": -0.23, "LAK": -0.23, "HSE06": -0.24}, {"member": "cell 3, In 14 (5 O)", "r²SCAN": -0.05, "LAK": -0.04, "HSE06": -0.05}, {"member": "cell 3, In 6 (5 O)", "r²SCAN": -0.22, "LAK": -0.23, "HSE06": -0.22}, {"member": "cell 4, In 14 (5 O)", "r²SCAN": -0.1, "LAK": -0.09, "HSE06": -0.1}, {"member": "cell 4, In 9 (5 O)", "r²SCAN": -0.37, "LAK": -0.39, "HSE06": -0.38}, {"member": "cell 5, In 17 (5 O)", "r²SCAN": -0.13, "LAK": -0.14, "HSE06": -0.13}, {"member": "cell 5, In 18 (6 O)", "r²SCAN": 0.0, "LAK": 0.01, "HSE06": 0.0}, {"member": "cell 6, In 0 (6 O)", "r²SCAN": 0.33, "LAK": 0.35, "HSE06": 0.33}, {"member": "cell 6, In 5 (5 O)", "r²SCAN": -0.3, "LAK": -0.32, "HSE06": -0.31}, {"member": "cell 7, In 1 (5 O)", "r²SCAN": 0.58, "LAK": 0.61, "HSE06": 0.61}, {"member": "cell 7, In 21 (5 O)", "r²SCAN": -0.25, "LAK": -0.28, "HSE06": -0.28}, {"member": "cell 8, In 4 (6 O)", "r²SCAN": 0.3, "LAK": 0.31, "HSE06": 0.31}, {"member": "cell 8, In 5 (6 O)", "r²SCAN": -0.12, "LAK": -0.13, "HSE06": -0.13}], "agreement": {"margin": 0.05, "all methods": {"on_each_member's_sign": {"agree": 14, "disagree": 0, "too_close_to_tell": 2}, "on_each_pair's_order": {"agree": 103, "disagree": 0, "too_close_to_tell": 17}}, "LAK against r²SCAN": {"on_each_member's_sign": {"agree": 14, "disagree": 0, "too_close_to_tell": 2}, "on_each_pair's_order": {"agree": 104, "disagree": 0, "too_close_to_tell": 16}, "mean_difference": -0.000625, "mean_absolute_difference_as_percent_of_the_mean_size": 6.0, "mean_absolute_difference_in_changes_between_members_as_percent_of_their_mean_size": 6.3}, "HSE06 against r²SCAN": {"on_each_member's_sign": {"agree": 14, "disagree": 0, "too_close_to_tell": 2}, "on_each_pair's_order": {"agree": 103, "disagree": 0, "too_close_to_tell": 17}, "mean_difference": -0.00187, "mean_absolute_difference_as_percent_of_the_mean_size": 4.5, "mean_absolute_difference_in_changes_between_members_as_percent_of_their_mean_size": 5.4}}}, {"quantity": "the O 1s shift of an atom drawn at random, with the hole, in eV", "methods_and_checks": ["Plane-wave PAW DFT in VASP 6.6.1, with the potentials In_d, Ga_d_GW, Zn, O and H, at 450 eV, in a periodic amorphous cell of about 72 metal atoms, made self-consistent at the one k-point (¼, ¼, ¼). Each run begins with a rough one in PBEsol, which in a charged cell gives a BRMIX warning, as it starts from neutral atoms. Every run is a single point at a structure that r²SCAN relaxed in our DFT code, in a cell that a learned potential had quenched. r²SCAN and LAK are meta-GGAs, and HSE06 is a screened hybrid. A shift is a core electron's binding energy, as XPS sees it, less its element's mean in the perfect cell. An initial-state shift has no hole, and is that of the depth of r²SCAN's 1s level, for the metals too. A shift with the hole comes from the cost in total energy of taking an electron from one atom's O 1s, In 3d, Ga 2p or Zn 2p shell and out of the cell, while the valence electrons relax, without spin, and the atoms and the other core electrons are held. That cost less the 1s level's depth is set against its mean over eight O, or two atoms of that metal, drawn at random from the perfect cell, and the difference is added to the initial-state shift. So a cell's drawn atoms of one element have the same mean shift in every method, and the methods' agreement on the metals is partly by construction. The crystals were relaxed in r²SCAN in VASP, and then run likewise. In, Ga and Zn count as bonded to O within 2.65, 2.35 and 2.5 Å, and to H within 2.45, 2.2 and 2.25, and H to O within 1.3. An initial-state shift can have the wrong sign beside a defect: in our first 450 or so defects, r²SCAN's hole added 0.4 to 1.0 eV at a hydroxyl, and took 0.3 to 1.0 eV from a metal with trapped electrons, 0.2 ± 0.1 from a hydride's metal and 0.1 ± 0.2 from an O beside a vacancy. Beside a charged defect that was alone, with no free carriers, the shifts would be roughly 0.2 eV higher for each positive charge and lower for each negative one, which can be 100% of them, and that isn't added. The few drawn atoms leave the zero of the shifts with a hole unsure by about 0.04 eV, or 8% of a shift of 0.5 eV. In five defects' cells, a cutoff of 600 eV or four k-points moved r²SCAN's shifts by at most 0.01 eV, or 2% of their mean size. Between gases, such shifts were within about 5% of those of PySCF with all electrons, though each metal had only two or three gases. No larger cell was tried, and no second code has repeated a film. Against hydroxyls' measured O 1s shifts in eight crystalline hydroxides and oxyhydroxides, r²SCAN's were 14% (0.16 eV) off on average, mostly too small, which passes our bar of 25%. LAK's and HSE06's were 12% off. In amorphous InGaZnO₄, ZnGa₂O₄ and ZnAl₂O₄, seven separations of O 1s from a metal's line, less the same in that metal's own oxide, were 92% (0.23 eV) off in r²SCAN, which misses that bar, though the sources themselves scatter by 0.1 to 0.3 eV. The shifts of metal–metal bonds in GaSe and InSe had the right sign and were 33% too small, but are too few for a test. No shift at a vacancy or a hydride was checked."], "members": [{"member": "cell 1, O 113 (InGa2Zn)", "r²SCAN": -0.19, "LAK": -0.2, "HSE06": -0.22}, {"member": "cell 1, O 117 (In2Zn2)", "r²SCAN": -0.02, "LAK": -0.03, "HSE06": -0.02}, {"member": "cell 1, O 124 (InZn3)", "r²SCAN": 0.09, "LAK": 0.09, "HSE06": 0.09}, {"member": "cell 1, O 127 (InGaZn)", "r²SCAN": 0.13, "LAK": 0.14, "HSE06": 0.14}, {"member": "cell 1, O 142 (In3Ga)", "r²SCAN": -0.43, "LAK": -0.43, "HSE06": -0.44}, {"member": "cell 1, O 163 (In2GaZn)", "r²SCAN": -0.16, "LAK": -0.2, "HSE06": -0.17}, {"member": "cell 1, O 80 (InGa2)", "r²SCAN": 0.5, "LAK": 0.55, "HSE06": 0.53}, {"member": "cell 1, O 84 (In2GaZn)", "r²SCAN": 0.3, "LAK": 0.3, "HSE06": 0.32}, {"member": "cell 2, O 106 (InGaZn)", "r²SCAN": -0.05, "LAK": -0.07, "HSE06": -0.06}, {"member": "cell 2, O 108 (InGaZn2)", "r²SCAN": -0.09, "LAK": -0.1, "HSE06": -0.11}, {"member": "cell 2, O 140 (In2Zn2)", "r²SCAN": -0.42, "LAK": -0.44, "HSE06": -0.46}, {"member": "cell 2, O 142 (In3Zn)", "r²SCAN": 0.21, "LAK": 0.23, "HSE06": 0.24}, {"member": "cell 2, O 143 (In3Zn)", "r²SCAN": -0.28, "LAK": -0.3, "HSE06": -0.27}, {"member": "cell 2, O 165 (In4)", "r²SCAN": 0.2, "LAK": 0.22, "HSE06": 0.24}, {"member": "cell 2, O 166 (InGaZn2)", "r²SCAN": 0.64, "LAK": 0.66, "HSE06": 0.65}, {"member": "cell 2, O 75 (In2GaZn)", "r²SCAN": -0.35, "LAK": -0.34, "HSE06": -0.37}, {"member": "cell 3, O 109 (InZn3)", "r²SCAN": -0.75, "LAK": -0.78, "HSE06": -0.81}, {"member": "cell 3, O 131 (In2Ga2)", "r²SCAN": 0.64, "LAK": 0.65, "HSE06": 0.69}, {"member": "cell 3, O 132 (In2Zn2)", "r²SCAN": -0.68, "LAK": -0.7, "HSE06": -0.7}, {"member": "cell 3, O 138 (InGa2Zn)", "r²SCAN": 0.37, "LAK": 0.38, "HSE06": 0.38}, {"member": "cell 3, O 141 (InGaZn)", "r²SCAN": -0.04, "LAK": -0.01, "HSE06": -0.04}, {"member": "cell 3, O 76 (In2GaZn)", "r²SCAN": 0.28, "LAK": 0.29, "HSE06": 0.29}, {"member": "cell 3, O 82 (Ga2Zn)", "r²SCAN": 0.29, "LAK": 0.28, "HSE06": 0.29}, {"member": "cell 3, O 85 (InGaZn)", "r²SCAN": -0.02, "LAK": -0.02, "HSE06": 0.0}, {"member": "cell 4, O 113 (Ga3)", "r²SCAN": 0.59, "LAK": 0.61, "HSE06": 0.6}, {"member": "cell 4, O 126 (In3)", "r²SCAN": -0.6, "LAK": -0.6, "HSE06": -0.61}, {"member": "cell 4, O 131 (In3Ga)", "r²SCAN": 0.14, "LAK": 0.15, "HSE06": 0.16}, {"member": "cell 4, O 133 (InGaZn)", "r²SCAN": -0.07, "LAK": -0.07, "HSE06": -0.09}, {"member": "cell 4, O 153 (In2GaZn)", "r²SCAN": -0.39, "LAK": -0.4, "HSE06": -0.39}, {"member": "cell 4, O 155 (InGa3)", "r²SCAN": -0.12, "LAK": -0.14, "HSE06": -0.13}, {"member": "cell 4, O 163 (InGaZn)", "r²SCAN": 0.22, "LAK": 0.23, "HSE06": 0.21}, {"member": "cell 4, O 92 (In3Zn)", "r²SCAN": 0.19, "LAK": 0.17, "HSE06": 0.2}, {"member": "cell 5, O 100 (InGaZn)", "r²SCAN": -0.72, "LAK": -0.74, "HSE06": -0.74}, {"member": "cell 5, O 107 (GaZn2)", "r²SCAN": -0.72, "LAK": -0.75, "HSE06": -0.78}, {"member": "cell 5, O 108 (InGaZn)", "r²SCAN": -0.46, "LAK": -0.47, "HSE06": -0.47}, {"member": "cell 5, O 118 (Ga2Zn)", "r²SCAN": 0.67, "LAK": 0.69, "HSE06": 0.7}, {"member": "cell 5, O 155 (InGa2)", "r²SCAN": 0.2, "LAK": 0.22, "HSE06": 0.22}, {"member": "cell 5, O 162 (Ga2Zn)", "r²SCAN": 0.72, "LAK": 0.73, "HSE06": 0.74}, {"member": "cell 5, O 79 (InGaZn)", "r²SCAN": -0.19, "LAK": -0.17, "HSE06": -0.18}, {"member": "cell 5, O 92 (In3Ga)", "r²SCAN": 0.25, "LAK": 0.25, "HSE06": 0.28}, {"member": "cell 6, O 109 (InGa2)", "r²SCAN": 0.32, "LAK": 0.33, "HSE06": 0.34}, {"member": "cell 6, O 115 (In2GaZn)", "r²SCAN": 0.15, "LAK": 0.16, "HSE06": 0.16}, {"member": "cell 6, O 120 (Zn4)", "r²SCAN": 0.05, "LAK": 0.03, "HSE06": 0.02}, {"member": "cell 6, O 126 (InGaZn)", "r²SCAN": -0.14, "LAK": -0.14, "HSE06": -0.15}, {"member": "cell 6, O 131 (InGaZn2)", "r²SCAN": 0.04, "LAK": 0.05, "HSE06": 0.03}, {"member": "cell 6, O 138 (InGaZn2)", "r²SCAN": 0.68, "LAK": 0.69, "HSE06": 0.7}, {"member": "cell 6, O 74 (GaZn3)", "r²SCAN": 0.87, "LAK": 0.86, "HSE06": 0.88}, {"member": "cell 6, O 99 (In3GaZn)", "r²SCAN": -0.15, "LAK": -0.15, "HSE06": -0.15}, {"member": "cell 7, O 112 (InGaZn2)", "r²SCAN": -0.37, "LAK": -0.39, "HSE06": -0.37}, {"member": "cell 7, O 125 (InGaZn)", "r²SCAN": -0.95, "LAK": -0.94, "HSE06": -0.98}, {"member": "cell 7, O 136 (InGa2)", "r²SCAN": 0.04, "LAK": 0.04, "HSE06": 0.05}, {"member": "cell 7, O 140 (In2Ga)", "r²SCAN": -0.29, "LAK": -0.27, "HSE06": -0.28}, {"member": "cell 7, O 141 (Ga2Zn)", "r²SCAN": 0.66, "LAK": 0.7, "HSE06": 0.67}, {"member": "cell 7, O 164 (In3Zn)", "r²SCAN": -0.26, "LAK": -0.26, "HSE06": -0.25}, {"member": "cell 7, O 84 (Ga3Zn)", "r²SCAN": 0.73, "LAK": 0.73, "HSE06": 0.76}, {"member": "cell 7, O 98 (InGaZn2)", "r²SCAN": -0.8, "LAK": -0.85, "HSE06": -0.84}, {"member": "cell 8, O 105 (InGaZn2)", "r²SCAN": 0.08, "LAK": 0.06, "HSE06": 0.05}, {"member": "cell 8, O 118 (In2Ga2)", "r²SCAN": 0.03, "LAK": 0.03, "HSE06": 0.03}, {"member": "cell 8, O 120 (In2Ga)", "r²SCAN": -0.27, "LAK": -0.27, "HSE06": -0.26}, {"member": "cell 8, O 132 (InGa2Zn)", "r²SCAN": 1.08, "LAK": 1.1, "HSE06": 1.12}, {"member": "cell 8, O 133 (GaZn3)", "r²SCAN": 0.36, "LAK": 0.34, "HSE06": 0.35}, {"member": "cell 8, O 155 (In3Zn)", "r²SCAN": -0.49, "LAK": -0.5, "HSE06": -0.48}, {"member": "cell 8, O 163 (InGa2)", "r²SCAN": 0.45, "LAK": 0.48, "HSE06": 0.46}, {"member": "cell 8, O 86 (Ga2Zn)", "r²SCAN": -0.45, "LAK": -0.45, "HSE06": -0.49}], "agreement": {"margin": 0.05, "all methods": {"on_each_member's_sign": {"agree": 55, "disagree": 0, "too_close_to_tell": 9}, "on_each_pair's_order": {"agree": 1859, "disagree": 0, "too_close_to_tell": 157}}, "LAK against r²SCAN": {"on_each_member's_sign": {"agree": 56, "disagree": 0, "too_close_to_tell": 8}, "on_each_pair's_order": {"agree": 1875, "disagree": 0, "too_close_to_tell": 141}, "mean_difference": 0.000156, "mean_absolute_difference_as_percent_of_the_mean_size": 3.9, "mean_absolute_difference_in_changes_between_members_as_percent_of_their_mean_size": 4.0}, "HSE06 against r²SCAN": {"on_each_member's_sign": {"agree": 55, "disagree": 0, "too_close_to_tell": 9}, "on_each_pair's_order": {"agree": 1871, "disagree": 0, "too_close_to_tell": 145}, "mean_difference": 0.000469, "mean_absolute_difference_as_percent_of_the_mean_size": 5.0, "mean_absolute_difference_in_changes_between_members_as_percent_of_their_mean_size": 5.0}}}, {"quantity": "the Zn 2p shift of an atom drawn at random, with the hole, in eV", "methods_and_checks": ["Plane-wave PAW DFT in VASP 6.6.1, with the potentials In_d, Ga_d_GW, Zn, O and H, at 450 eV, in a periodic amorphous cell of about 72 metal atoms, made self-consistent at the one k-point (¼, ¼, ¼). Each run begins with a rough one in PBEsol, which in a charged cell gives a BRMIX warning, as it starts from neutral atoms. Every run is a single point at a structure that r²SCAN relaxed in our DFT code, in a cell that a learned potential had quenched. r²SCAN and LAK are meta-GGAs, and HSE06 is a screened hybrid. A shift is a core electron's binding energy, as XPS sees it, less its element's mean in the perfect cell. An initial-state shift has no hole, and is that of the depth of r²SCAN's 1s level, for the metals too. A shift with the hole comes from the cost in total energy of taking an electron from one atom's O 1s, In 3d, Ga 2p or Zn 2p shell and out of the cell, while the valence electrons relax, without spin, and the atoms and the other core electrons are held. That cost less the 1s level's depth is set against its mean over eight O, or two atoms of that metal, drawn at random from the perfect cell, and the difference is added to the initial-state shift. So a cell's drawn atoms of one element have the same mean shift in every method, and the methods' agreement on the metals is partly by construction. The crystals were relaxed in r²SCAN in VASP, and then run likewise. In, Ga and Zn count as bonded to O within 2.65, 2.35 and 2.5 Å, and to H within 2.45, 2.2 and 2.25, and H to O within 1.3. An initial-state shift can have the wrong sign beside a defect: in our first 450 or so defects, r²SCAN's hole added 0.4 to 1.0 eV at a hydroxyl, and took 0.3 to 1.0 eV from a metal with trapped electrons, 0.2 ± 0.1 from a hydride's metal and 0.1 ± 0.2 from an O beside a vacancy. Beside a charged defect that was alone, with no free carriers, the shifts would be roughly 0.2 eV higher for each positive charge and lower for each negative one, which can be 100% of them, and that isn't added. The few drawn atoms leave the zero of the shifts with a hole unsure by about 0.04 eV, or 8% of a shift of 0.5 eV. In five defects' cells, a cutoff of 600 eV or four k-points moved r²SCAN's shifts by at most 0.01 eV, or 2% of their mean size. Between gases, such shifts were within about 5% of those of PySCF with all electrons, though each metal had only two or three gases. No larger cell was tried, and no second code has repeated a film. Against hydroxyls' measured O 1s shifts in eight crystalline hydroxides and oxyhydroxides, r²SCAN's were 14% (0.16 eV) off on average, mostly too small, which passes our bar of 25%. LAK's and HSE06's were 12% off. In amorphous InGaZnO₄, ZnGa₂O₄ and ZnAl₂O₄, seven separations of O 1s from a metal's line, less the same in that metal's own oxide, were 92% (0.23 eV) off in r²SCAN, which misses that bar, though the sources themselves scatter by 0.1 to 0.3 eV. The shifts of metal–metal bonds in GaSe and InSe had the right sign and were 33% too small, but are too few for a test. No shift at a vacancy or a hydride was checked."], "members": [{"member": "cell 1, Zn 65 (4 O)", "r²SCAN": 0.46, "LAK": 0.44, "HSE06": 0.46}, {"member": "cell 1, Zn 66 (4 O)", "r²SCAN": 0.63, "LAK": 0.65, "HSE06": 0.63}, {"member": "cell 2, Zn 51 (4 O)", "r²SCAN": -0.07, "LAK": -0.1, "HSE06": -0.06}, {"member": "cell 2, Zn 63 (5 O)", "r²SCAN": 0.0, "LAK": 0.03, "HSE06": 0.0}, {"member": "cell 3, Zn 51 (4 O)", "r²SCAN": 0.21, "LAK": 0.21, "HSE06": 0.22}, {"member": "cell 3, Zn 53 (4 O)", "r²SCAN": -0.41, "LAK": -0.41, "HSE06": -0.42}, {"member": "cell 4, Zn 49 (4 O)", "r²SCAN": -0.1, "LAK": -0.16, "HSE06": -0.09}, {"member": "cell 4, Zn 56 (5 O)", "r²SCAN": 0.16, "LAK": 0.22, "HSE06": 0.15}, {"member": "cell 5, Zn 51 (5 O)", "r²SCAN": -0.34, "LAK": -0.37, "HSE06": -0.32}, {"member": "cell 5, Zn 60 (6 O)", "r²SCAN": -0.14, "LAK": -0.1, "HSE06": -0.15}, {"member": "cell 6, Zn 49 (4 O)", "r²SCAN": -0.52, "LAK": -0.55, "HSE06": -0.53}, {"member": "cell 6, Zn 54 (4 O)", "r²SCAN": -0.29, "LAK": -0.26, "HSE06": -0.28}, {"member": "cell 7, Zn 50 (4 O)", "r²SCAN": -0.26, "LAK": -0.28, "HSE06": -0.26}, {"member": "cell 7, Zn 59 (5 O)", "r²SCAN": -0.26, "LAK": -0.24, "HSE06": -0.26}, {"member": "cell 8, Zn 50 (4 O)", "r²SCAN": -0.47, "LAK": -0.5, "HSE06": -0.47}, {"member": "cell 8, Zn 53 (5 O)", "r²SCAN": 0.01, "LAK": 0.05, "HSE06": 0.02}], "agreement": {"margin": 0.05, "all methods": {"on_each_member's_sign": {"agree": 14, "disagree": 0, "too_close_to_tell": 2}, "on_each_pair's_order": {"agree": 108, "disagree": 1, "too_close_to_tell": 11}}, "LAK against r²SCAN": {"on_each_member's_sign": {"agree": 14, "disagree": 0, "too_close_to_tell": 2}, "on_each_pair's_order": {"agree": 109, "disagree": 0, "too_close_to_tell": 11}, "mean_difference": 0.00125, "mean_absolute_difference_as_percent_of_the_mean_size": 10.6, "mean_absolute_difference_in_changes_between_members_as_percent_of_their_mean_size": 10.7}, "HSE06 against r²SCAN": {"on_each_member's_sign": {"agree": 14, "disagree": 0, "too_close_to_tell": 2}, "on_each_pair's_order": {"agree": 110, "disagree": 0, "too_close_to_tell": 10}, "mean_difference": 0.00187, "mean_absolute_difference_as_percent_of_the_mean_size": 2.5, "mean_absolute_difference_in_changes_between_members_as_percent_of_their_mean_size": 2.8}}}]}